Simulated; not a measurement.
{"formula": "La2Rh3AgGe4", "space_group": "P-4m2", "property": "electric field gradients and quadrupole couplings", "method": {"name": "r²SCAN", "program": "dft", "known_error": "In our tests on 74 crystals, 83 quadrupole couplings of various elements lay typically 10% from the measured ones, and within 25% four times in five, though small ones can be far off."}, "notes": ["The gradients are for atoms at rest. Vzz is the tensor's principal value of largest size. A coupling is the size of eQVzz/h, for the isotope's tabulated quadrupole moment Q (Stone, IAEA, INDC(NDS)-0833, 2021). A site's number counts its element's sites in the structure's order."], "structure": {"cell": {"a": 4.362, "c": 10.1}, "sites": [["La", "2g", 0, 0.5, 0.2593], ["Rh", "1a", 0, 0, 0], ["Rh", "2g", 0, 0.5, 0.6201], ["Ag", "1b", 0.5, 0.5, 0], ["Ge", "1c", 0.5, 0.5, 0.5], ["Ge", "1d", 0, 0, 0.5], ["Ge", "2g", 0, 0.5, 0.8623]], "relaxed_in": "r²SCAN", "starting_structure": "a calculated one from the Alexandria database"}, "values": {"sites": {"La": {"Vzz_1e21_V_per_m2": 4.47, "asymmetry": 0.69, "Vzz_axis": "along c (towards a neighbouring Rh)", "isotope": "139La", "quadrupole_coupling_size_MHz": 22.3, "highest_NQR_line_MHz": 4.53}, "Rh1": {"Vzz_1e21_V_per_m2": -1.7, "asymmetry": 0.0}, "Rh2": {"Vzz_1e21_V_per_m2": -1.48, "asymmetry": 0.78}, "Ag": {"Vzz_1e21_V_per_m2": 4.87, "asymmetry": 0.0}, "Ge1": {"Vzz_1e21_V_per_m2": -6.78, "asymmetry": 0.0, "isotope": "73Ge", "quadrupole_coupling_size_MHz": 32.1, "highest_NQR_line_MHz": 5.35}, "Ge2": {"Vzz_1e21_V_per_m2": -7.0, "asymmetry": 0.0, "isotope": "73Ge", "quadrupole_coupling_size_MHz": 33.2, "highest_NQR_line_MHz": 5.53}, "Ge3": {"Vzz_1e21_V_per_m2": 2.9, "asymmetry": 0.36, "isotope": "73Ge", "quadrupole_coupling_size_MHz": 13.7, "highest_NQR_line_MHz": 2.27}}}, "ground_state": {"method": "r²SCAN", "program": "dft", "energy_above_hull_meV_per_atom": 70, "magnetic_order": "none"}, "notes_on_the_results": {"notes": ["At Rh1, Rh2, Ag, Ge1, Ge2 and Ge3, a coarser mesh of k-points may change the gradient by up to a quarter, or by 0.04 × 10²¹ V/m² where it is small."]}, "run_times": {"this_property": ["r²SCAN single point with electric field gradients (10 atoms, 2,028 k-points): 37 s on 16 vCPUs (Intel Xeon).", "r²SCAN single point with electric field gradients (10 atoms, 968 k-points): 87 s on 4 vCPUs (Intel Xeon).", "Together these used 16 vCPU-minutes."]}}